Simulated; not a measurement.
{"formula": "HfSnCl6", "space_group": "P-31c", "property": "orbital make-up of the electronic states", "method": {"name": "r²SCAN+rVV10, with Löwdin's projections of the states", "program": "our DFT code", "known_error": "In our tests on 61 crystals, our DFT code and VASP agreed within 0.05 eV on a centre and 1 point on a share nine times in ten, but another choice of orbitals often changes a share by 10 to 60% of itself, and typically moves a centre by 0.1 eV, or by 0.3 for an early metal's d and 0.7 for a metal's p."}, "notes": ["Our DFT code projects the states on free atoms' orbitals, made orthogonal by Löwdin's method, and our own script averages over energy, so counts and shares are approximate.", "A shell's centre is the mean energy of the middle 80% of its filled states, over all its element's atoms, and its marks are the means around their 10% and 90% points. Its count includes its share of the bonds, so a formally empty shell has one too.", "Energies are from the valence-band top, and states are counted down to −17 eV. A shell may have gaps between its marks, so its centre is a mean and needn't be a level. Weight in a distant band can pull a mark far out, and the centre too.", "The shares of the highest filled and the lowest empty state are means over any states that are degenerate with them. Those within 0.3 eV can differ, since a flatter band nearby can outweigh that state.", "The rest of the states lies in shells that aren't named, such as most elements' outer s, or in no orbital, as between the atoms. Most metals' empty p shells aren't projected on, so their neighbours' counts and shares take in part of that weight.", "These states are calculated without spin–orbit coupling, which would split Hf 5d and Sn 5p.", "The remaining notes are on the crystal's structure and ground state.", "The gap of a halide in r²SCAN+rVV10 is typically 25 to 35% too narrow, by our tests."], "values": {"filled_shells": {"Hf 5d": {"electrons_per_atom": 2.4, "centre_eV": null, "lower_mark_eV": null, "upper_mark_eV": -1.9}, "Sn 5s": {"electrons_per_atom": 2.0, "centre_eV": -4.23, "lower_mark_eV": -7.2, "upper_mark_eV": -0.1}, "Sn 5p": {"electrons_per_atom": 1.3, "centre_eV": null, "lower_mark_eV": null, "upper_mark_eV": -2.2}, "Cl 3p": {"electrons_per_atom": 5.4, "centre_eV": -2.59, "lower_mark_eV": -4.1, "upper_mark_eV": -1.4}}, "shares_within_0.3_eV_of_the_valence_band_top_percent": {"Cl 3p": 59, "Sn 5s": 33, "Hf 5d": 6, "the rest": 2}, "shares_within_0.3_eV_of_the_conduction_band_bottom_percent": {"Hf 5d": 74, "Cl 3p": 14, "Sn 5p": 7, "the rest": 5}, "shares_of_the_highest_filled_state_percent": {"Cl 3p": 59, "Sn 5s": 32, "Hf 5d": 7, "the rest": 1}, "shares_of_the_lowest_empty_state_percent": {"Hf 5d": 72, "Sn 5p": 11, "Cl 3p": 11, "the rest": 6}}, "structure": {"cell": {"a": 6.861, "c": 11.44}, "sites": [["Hf", "2c", "1/3", "2/3", 0.25], ["Sn", "2a", 0, 0, 0.25], ["Cl", "12i", 0.0416, 0.3728, 0.1261]], "relaxed_in": "r²SCAN+rVV10", "starting_structure": "a calculated one from the Open Quantum Materials Database"}, "ground_state": {"method": "r²SCAN+rVV10", "program": "our DFT code", "energy_above_hull_meV_per_atom": 7, "magnetic_order": "none"}, "notes_on_the_results": {"notes": ["Part of Hf 5d lies far down, among the s bands, which pull its lower mark down to −14.8 eV, and can pull its centre too, which comes out at −4.62 eV, so neither is given as a value.", "Part of Sn 5p lies far down, among the s bands, which pull its lower mark down to −14.9 eV, and can pull its centre too, which comes out at −5.24 eV, so neither is given as a value."]}, "run_times": {"this_property": ["Our DFT code, r²SCAN+rVV10 single point with density of states (16 atoms, 75 k-points, 500-point k-mesh for the density of states): 39 s on 16 vCPUs (Intel Xeon)."]}}